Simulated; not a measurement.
{"formula": "La4Bi2S9", "space_group": "Pnma", "property": "point defect", "of": {"defect": "F on S's site", "site": ["S", "4c", 0.4987, 0.25, 0.6119]}, "method": {"name": "r²SCAN+rVV10 supercell at one k-point, searched from several starting structures in PBEsol, corrected for its size, and set against HSE06's band edges", "program": "VASP 6.6.1, with our DFT code for the band edges and the permittivity, and pydefect 0.10.1 for the correction"}, "notes": ["Only the nearest neighbours are listed, so longer bonds may be left out."], "caution": "Some of these results are doubtful; see the notes after them.", "structure": {"cell": {"a": 28.467, "b": 4.025, "c": 12.907}, "sites": [["La", "4c", 0.0509, 0.25, 0.2444], ["La", "4c", 0.1866, 0.25, 0.1124], ["La", "4c", 0.3075, 0.25, 0.9319], ["La", "4c", 0.3206, 0.25, 0.2674], ["Bi", "4c", 0.0606, 0.25, 0.5742], ["Bi", "4c", 0.4344, 0.25, 0.4445], ["S", "4c", 0.1341, 0.25, 0.9013], ["S", "4c", 0.1453, 0.25, 0.322], ["S", "4c", 0.1574, 0.25, 0.598], ["S", "4c", 0.2558, 0.25, 0.7358], ["S", "4c", 0.2687, 0.25, 0.469], ["S", "4c", 0.3881, 0.25, 0.6286], ["S", "4c", 0.4396, 0.25, 0.2115], ["S", "4c", 0.4602, 0.25, 0.9049], ["S", "4c", 0.4987, 0.25, 0.6119]], "relaxed_in": "r²SCAN+rVV10", "starting_structure": "a calculated one from the Materials Project"}, "values": {"host_band_gap_eV": 1.71, "stable_charges": [1, -1], "transition_levels": [{"charges": "+1/-1", "above_valence_band_eV": 1.3, "below_conduction_band_eV": 0.4}], "formation_energy_with_fermi_level_at_valence_band_top_eV": {"+1": -0.09, "0": 1.41, "-1": 2.51}, "formation_energy_with_fermi_level_in_mid_gap_eV": 0.76, "growth_for_these_energies": {"favours_the_defect": "most", "chemical_potentials_from_elements_at_0_K_eV": {"F": -4.55, "S": -0.79}, "in_equilibrium_with": ["the phases into which the crystal would decompose, in its place", "elemental Bi", "solid La₂S₃ from the Materials Project", "solid LaBiS₃ (structure by analogy)", "solid LaSF from the Materials Project"]}, "capture_of_a_carrier": {"charge_before": -1, "captures": "hole", "zero_phonon_line_eV": 1.1, "relaxation_energy_eV": 0.51, "mean_phonon_energy_meV": 21, "huang_rhys_factor": 24.6, "classical_barrier_to_nonradiative_capture_eV": 0.17, "emission_peak_if_radiative_eV": 0.59, "emission_width_at_300_K_eV": 0.39}}, "ground_state": {"method": "r²SCAN+rVV10", "program": "our DFT code", "energy_above_hull_meV_per_atom": 13, "magnetic_order": "none"}, "notes_on_the_results": {"notes": ["Charges from +1 to −1 were calculated, in a supercell of 180 atoms whose images lie 12.1 Å apart. There, at one mean-value k-point, away from Γ, VASP relaxed 13 defect structures with PBEsol, and then, with r²SCAN+rVV10, the best at each charge that the defect held. A relaxation stops, often at its first step in the second functional, once it is predicted to gain under 4 meV more in the first or 8 meV in the second, and that gain is counted. One that runs out of steps may have up to 50 meV left. The size correction (after Kumagai and Oba) uses a static permittivity of 23 to 30 by axis. Of three sites it is on the one that is lowest at a charge of +1, by 0.23 and 0.47 eV in PBEsol. Its other charges were started only there, and on another site its levels may differ. Of the nine sites that S has, only three were calculated.", "Aligned by the mean electrostatic potential, HSE06's valence-band top lies 0.32 eV below r²SCAN+rVV10's, and its conduction-band bottom 0.12 eV above r²SCAN+rVV10's, whose gap is 1.27 eV with the supercell's settings. These values leave out spin–orbit coupling, which narrows the ground state's gap by 0.03 eV. Unless it is said below, a deep level stays put while those edges move, so its depth changes by that edge's shift.", "The level (+1/−1) takes more than one electron at once (negative U), and there the charge 0 lies 0.20 eV higher.", "At a charge of +1, it has 2 La at 2.42 Å and 1 S at 2.90 Å, where S had 3 Bi at 2.83 to 2.86 Å, 2 La at 2.99 Å and 1 S at 3.16 Å (of which 3 Bi are now 3.33 to 3.58 Å away), and lies 0.7 Å off the site. At a charge of −1, it has 2 La at 2.41 Å and 1 S at 2.87 Å, where S had 3 Bi at 2.83 to 2.86 Å, 2 La at 2.99 Å and 1 S at 3.16 Å (of which 3 Bi are now 3.12 to 3.57 Å away), and lies 0.8 Å off the site.", "These energies put the crystal 13 meV per atom above its competing phases of other formulas, which is within the functional's error, so it is taken as level with them, which narrows the chemical potentials' range or fixes them.", "At a charge of −1 the defect can capture a hole from the valence-band top, which frees 1.10 eV. The atoms then move, by 5.8 amu^½ Å in mass-weighted distance, and give 0.51 eV to phonons, so the emission peaks at 0.59 eV. Of that relaxation, 0.06 eV is the correction for the cell's size, mostly for the ions' polarisation beyond it. The motion and its forces are only those within the cell. By the forces that set off that motion, the phonons' mean energy is 21 meV, and so the Huang–Rhys factor is 25. That makes the band 0.24 eV wide at half its height in the cold, and 0.39 eV at 300 K. The two states' parabolas cross 0.17 eV up, which is the classical barrier to capture without light. Any error in HSE06's gap passes into these energies. This capture is at the level (0/−1), 1.10 eV above the valence-band top and 0.60 eV below the conduction-band bottom. That isn't among the levels above, since the state at a charge of 0 misses being stable by 0.20 eV where it comes nearest. In that state, with one unpaired electron and 57% of the atoms' spin on two Bi, it has 2 La at 2.41 Å and 1 S at 2.88 Å, where S had 3 Bi at 2.83 to 2.86 Å, 2 La at 2.99 Å and 1 S at 3.16 Å (of which 3 Bi are now 3.20 to 3.58 Å away), and lies 0.8 Å off the site. Stiff modes rule the phonons' mean energy, so the Huang–Rhys factor is a lower bound. In our tests in GaN, this method's emission peaks were 0.15 to 0.9 eV too low.", "Much of the conduction-band bottom lies on La, whose 4f levels r²SCAN+rVV10 misplaces, so the defect's levels are less sure than usual.", "F₂ is taken as no richer than at 1000 K and 1 bar, and all else is at 0 K. With the Fermi level less than 0.09 eV above the valence-band top its energy is below zero, so it would form until it had pushed the Fermi level back.", "The remaining notes are on the crystal's structure and ground state.", "Spin–orbit coupling narrows the gap in r²SCAN+rVV10 little, if at all. In our tests on such compounds of Pb, Bi or Po, that gap was typically 20 to 30% narrower than HSE06's, which may itself be too wide."], "on_the_method": {"known_error": "Twenty donors' levels were 0.15 eV from measured ones on average, but the seven deeper than 0.1 eV were 0.4 off and the worst 1.4; formation energies were 0.5 eV off for Schottky and Frenkel pairs, nearly all in halides, and a like calculation of neutral oxygen vacancies was 0.8 eV off."}}, "run_times": {"this_property": ["Our DFT code, r²SCAN single point, 2 runs (60 atoms): 23 s (10 k-points) and 47 s (28 k-points) on 16 vCPUs (AMD EPYC).", "Our DFT code, r²SCAN single point with band energies, 2 runs (60 atoms, 10 k-points): 35 s (bands at 9 k-points) and 99 s (bands at 40 k-points) on 16 vCPUs (AMD EPYC).", "Our DFT code, HSE06 single point (60 atoms, 6 k-points): 12 min on 32 vCPUs (AMD EPYC).", "Our DFT code, r²SCAN single point with band energies (60 atoms, 21 k-points, bands at 4 k-points): 21 s on 16 vCPUs (AMD EPYC).", "Our DFT code, r²SCAN DFPT Γ-point phonons, permittivity and Born charges with their ground state (60 atoms, 16 k-points, further k-points of its own for the field's response): 15 min on 16 vCPUs (AMD EPYC).", "pydefect, finite-size charge corrections, 13 runs: 2 to 5 s each on 4 vCPUs, summing to 38 s.", "Its runs, timed or not, include those on the perfect crystal, and any on an element, but not those behind its hull of competing phases."]}}